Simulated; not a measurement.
{"fragment": "SiH2I2", "formula": "SiH2I2", "covered_by": "Si*, 12 in the cell, or 8.8 a nm²", "face": "C54-TiSi₂(111)", "about": "Part of a network of reactions for the thermal atomic layer deposition of TiSi2 on itself. The slab was cut from the crystal at rev-vdW-DF2's lattice (a = 4.805, b = 8.267, c = 8.541 Å), and is 6.9 Å thick, with its lowest 42% of atoms held and Si outermost. In rev-vdW-DF2 it had the lowest surface energy of 26 endings of 9 low-index faces that aren't polar, each in its smallest cell, at chemical potentials midway between those of the film's equilibria with its two neighbouring solids. In rev-vdW-DF2's tests of this slab with Cl, CO and an adatom, a finer k-mesh than the energies' moved an energy of adsorption by up to 0.01 eV (1.1%), a wider cell (where the site was the same) by 0.006 eV (0.5%), and more held layers by 0.04 eV (3.5%), where the percentages are of those energies' mean size. The film is taken to be this form of the crystal, though it may grow in another, or be amorphous.", "method": "Plane-wave PAW DFT in our DFT code. rev-vdW-DF2 made the structures and vibrations, from starts that learned potentials proposed, and r²SCAN+rVV10, optB88-vdW and RPBE are single points on those structures. optB88-vdW is close kin to rev-vdW-DF2, so their agreement shows little. RPBE has no dispersion, so it binds large fragments too weakly, to the slab and to each other. A star marks what is adsorbed. Energies are electronic, with no zero-point energy unless they say so. PET-MAD ran with D3 dispersion. The slab is Ti24Si48, with its lowest 30 atoms held, in a cell of 1.36 nm² by 27.5 Å, with a dipole correction. Its k-mesh is 2×2 shifted for structures and 3×3 for energies, which are extrapolated from a Gaussian smearing of 0.2 eV. Each energy had a search for lower electronic states. rev-vdW-DF2's also tested for a magnet, and the other methods have spin only where it found one. In a bond or a structure the slab's atoms are marked (s) and the layer's (l), and z is from the slab's highest atom under the layer alone. Atoms count as bonded within 1.22 times the sum of their covalent radii plus 0.1 Å, and hollows of different stacking aren't told apart. Wavenumbers are with the slab held still, so by the reduced mass the stretch of a bond to one of its atoms is too low, by up to about half where that atom is much the lighter. The layer is held still too, so the stretch of a heavy atom's bond to one of its light atoms can be several times too low. The layer serves as the surface. Its atoms stay near their places in the lowest arrangement found in which all touch the slab, and none of the slab's moves by over about 1.8 Å. Each energy is taken against that layer alone. Whatever the equation names is added to the whole layer. Whether such a layer would form, or last at a process's temperature, isn't tested here.", "the_layer_alone_in_rev-vdW-DF2": {"copies_by_their_bonds": {"Si to 4 Si and 2 Ti": 6, "Si to 2 Si and 1 Ti": 6}, "contacts_of_bonding_length_between_copies": {"Si–Si": 12}, "it_rebuilds_the_face": "It moves atoms of the slab by up to about 1.2 Å."}, "known_errors": ["Against 9 binding energies of H, O and small molecules on Ru, Rh and Ir, derived from measurements, the mean absolute error was 0.33 eV (29% of the mean size) in rev-vdW-DF2, 0.49 (43%) in r²SCAN+rVV10, 0.33 (29%) in optB88-vdW and 0.29 (25%) in RPBE. In rev-vdW-DF2, all of them were too strong. RPBE's error is mostly that of NH₃ and two alkanes, which it binds too weakly or not at all. In rev-vdW-DF2, 7 differences between them of over 0.2 eV (0.61 on average) were 25% off, and 100% had the right sign. So rev-vdW-DF2 missed our pass mark (0.2 eV and 25%, with differences under 50% off and 85% right in sign). Trends between faces are barely tested. No measured case had a halogen, a precursor or a large ligand, or was on Mo or a compound.", "That check is of clean faces. Among spectators only two values were checked, water's binding among O on Ru and CO's barrier to burning among O on Rh (with 0.44 of a layer, against the measured 0.5), and the mean absolute error was 0.18 eV (20% of the mean size) in rev-vdW-DF2, 0.33 (37%) in r²SCAN+rVV10, 0.18 (21%) in optB88-vdW and 0.27 (30%) in RPBE. These are too few for a pass.", "A lower arrangement may exist. A fragment that is no step's reactant has seldom had such a start.", "Of 161 random states and tops on covered faces, a search twice as long from another seed found one lower by over 0.1 eV for 29 (18%), by 1.12 eV at most, and only a higher one for 25. It found one for 1 of the 2 that had none.", "In 14 random cases with no spin in the narrower cells, VASP's r²SCAN+rVV10 gave the saddles' heights over their two ends within 0.008 eV of this program's on average (1.0% of their mean size), and 0.04 eV at worst."], "search": "The learned potential PET-MAD relaxed 112 starts, and then 64 changes to the lowest. The starts brought the free molecule down onto the layer, so a lower form may lie behind a barrier. Another learned potential relaxed the lowest again, with more starts. DFT relaxed 4 of the proposed structures.", "reaction": "SiH2I2(g) → SiH2I2*", "its_energy_eV": {"covered": {"rev-vdW-DF2": -0.55, "r²SCAN+rVV10": -0.54, "optB88-vdW": -0.66, "RPBE": 0.29, "range": "0.95 eV, 186% of their mean size (0.12 eV without RPBE)", "signs": "differ, but only by RPBE's"}}, "in_rev-vdW-DF2": {"bonded": "no bond to the slab", "bonds_to_the_slab_Å": "none, and the nearest contact is 3.29 Å", "own_bonds_Å": {"I1–Si2": 2.46, "Si2–H3": 1.49, "Si2–H4": 1.49, "Si2–I5": 2.46}, "bader_charge_e": -0.0, "bader_charges_e": {"I1": -0.5, "Si2": 2.25, "H3": -0.62, "H4": -0.63, "I5": -0.5}, "work_function_eV": {"the_layer_alone": 5.03, "with_it": 4.81}, "wavenumbers_cm-1": "15 22 25 27 30 71 82 304 366 470 632 743 882 2157 2191", "structure_Å": "I1 0.00 0.00 3.81; Si2 0.02 -2.38 4.44; H3 0.27 -2.47 5.90; H4 1.08 -3.06 3.64; I5 -2.12 -3.50 3.97"}, "notes": ["So that value says nothing of the layer's effect, and isn't given."], "run_times": ["a search for a fragment's layers with the learned potential PET-MAD (102 atoms): 2,171 s on 16 vCPUs (AMD EPYC).", "anneals by molecular dynamics, and relaxations with a learned potential, and not DFT (84 atoms): 143 s on one shared H100.", "relaxations with a learned potential, and not DFT, 2 runs (84 to 89 atoms): 1 to 15 s each on one shared H100.", "rev-vdW-DF2 relaxation of a slab in our DFT code, 6 runs (84 to 89 atoms): 62 to 369 s each on 16 vCPUs (AMD EPYC, Intel Xeon).", "rev-vdW-DF2 single point on a slab in our DFT code, with a search for lower electronic states, 4 runs (84 to 89 atoms): 19 to 592 s each on 16 vCPUs (AMD EPYC, Intel Xeon).", "a search for a fragment's poses with the learned potential PET-MAD (89 atoms): 707 s on 16 vCPUs (Intel Xeon).", "r²SCAN+rVV10 single point on a slab in our DFT code, with a search for lower electronic states, 2 runs (84 to 89 atoms): 148 to 252 s each on 16 vCPUs (AMD EPYC, Intel Xeon).", "optB88-vdW single point on a slab in our DFT code, with a search for lower electronic states, 2 runs (84 to 89 atoms): 46 to 48 s each on 16 vCPUs (AMD EPYC).", "RPBE single point on a slab in our DFT code, with a search for lower electronic states, 2 runs (84 to 89 atoms): 47 to 89 s each on 16 vCPUs (Intel Xeon).", "rev-vdW-DF2 force constants of an adsorbate by finite differences in our DFT code (89 atoms): 370 s on 16 vCPUs (AMD EPYC)."]}